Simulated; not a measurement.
{"material": "amorphous SiO₂/largely crystalline HfO₂ with an oxide layer of 75% Lu and 25% Sn", "family": "dipole layers between amorphous silica and largely crystalline hafnia", "design": {"dopant": "Sn", "codopant": "Lu", "share": 75}, "added_cations_1e14_per_cm2": {"Lu": 5.44, "Sn": 1.81}, "method": "Learned potentials made this structure. NEP89 quenched the two films, and PET-MAD relaxed them, and then, with every mass set to 25 u, melted the middle of the stack at 5000 K, held it at 3200 K for 4.5 ps, cooled it to 1400 K in 9 ps and then to 100 K, and relaxed it. r²SCAN at 500 eV (PAW, Γ point, dipole correction) then relaxed it for up to 12 steps, towards 0.12 eV/Å. Atoms tagged 0 stayed where the potentials put them, and those tagged 2 moved as one body. The undoped stacks' and crystalline oxides' values were calculated beforehand in the DFT code, with the same PAW files. A threshold shift is the vacuum step of a blank, which is the same stack with a layer of HfO₂, less this stack's.", "check_against_measurements": "This method missed its check: for six elements, differences between mean shifts were 0.32 V off, where 0.25 was allowed and predicting no change gives 0.44. That supports a large change's direction, and not its size. The other quantities are unchecked. No measured shift was compared for Lu. No measured shift was compared for Sn.", "limits": "There is no silicon channel, gate metal or fixed charge, and the layer was put at the interface by hand. The potentials have no explicit long-range electrostatics. PET-MAD's energies favour large dipoles more than r²SCAN's do, so it probably exaggerates differences between layers. The slab's free faces can set its gap. The melt's height is fixed by an assumed volume for each oxide, which the added thickness mostly repeats.", "note": "This is one small glass. Its step scatters from glass to glass by 0.6 to 1.2 V, depending on the layer, so only the mean of many is a prediction. A state's shares are as the DFT code divides it among the atoms, and another division would give other shares.", "zero_of_the_shifts": "The blank only adds HfO₂ to HfO₂, which should shift nothing, yet its vacuum step lies 0.26 ± 0.05 V from that of the stack with no layer, for an unknown cause. So the zero of these shifts is unsure by about that much, and those from the blank were mostly more negative than the measured ones.", "threshold_shift_of_all_cells_V": {"mean": -0.332, "standard_error": 0.072, "cells": 120, "mean_from_the_stack_with_no_layer": -0.061}, "r2SCAN": {"vacuum_step_hafnia_less_silica_eV": -2.336, "slab_gap_eV": 2.262, "highest_filled_state_shares": {"Si": 0.04, "O": 0.94, "Hf": 0.0, "Lu": 0.02, "Sn": 0.0}, "lowest_empty_state_shares": {"Si": 0.03, "O": 0.54, "Hf": 0.05, "Lu": 0.02, "Sn": 0.37}, "threshold_shift_V": 0.361, "largest_force_left_eV_per_angstrom": 0.225, "dopants": {"Lu": {"effective_coordination_number": 5.42, "oxygen_bond_angstrom": 2.225, "share_of_its_oxygens_on_Si": 0.5, "share_of_its_oxygens_on_Hf": 0.69}, "Sn": {"effective_coordination_number": 5.29, "oxygen_bond_angstrom": 2.037, "share_of_its_oxygens_on_Si": 0.27, "share_of_its_oxygens_on_Hf": 0.82}}, "Si_O_Si_bridges": 38, "oxygens_on_one_Si": 20, "O_O_bonds": 0}, "structure_from_the_learned_potentials": {"cell_angstrom": [10.5, 10.5, 29.0], "elements": "Si Si O O O Si O Si Si O O Si O O Si O O O O O O Si O O Si Si Si Si O O O Si O O O O Si O Si O O O O O Si O O O Si O O Si O Si O O Si O O O Si O Si O O O O O Si O Si O O O O Hf O Hf O Hf O O Hf O Hf Hf O O Hf O O O Hf O Hf O Hf O O O Hf O Hf O Hf Hf O Hf O O O O O O O O O O O O Hf O O O O Hf Hf O O Hf O O O Hf Hf Hf O Hf O O Hf O O O O Lu Lu O O Sn Lu Lu O O O Sn O O O O Lu O Lu O O", "tags": "011011000100011110110110101111011001110111111100100100111010000011000100212111112222122221121212211111221112212111212121221212121222212221112211111111111111111111111", "positions_angstrom": [[5.265, 9.789, 6.172], [7.503, 5.808, 9.239], [1.874, 5.122, 12.73], [4.364, 3.748, 6.577], [8.601, 5.358, 10.323], [1.259, 6.458, 12.066], [2.082, 4.79, 7.228], [4.171, 7.804, 8.186], [0.012, 1.104, 6.899], [3.819, 9.684, 11.849], [4.382, 6.175, 7.905], [0.307, 8.926, 5.908], [2.952, 1.602, 7.382], [4.993, 8.547, 16.176], [0.13, 0.516, 12.894], [0.247, 10.389, 18.134], [7.639, 1.86, 9.692], [5.263, 8.869, 7.55], [10.238, 3.683, 11.248], [7.96, 3.73, 12.885], [6.665, 4.502, 8.698], [3.847, 8.131, 11.361], [1.793, 2.927, 9.115], [0.81, 10.486, 6.011], [3.974, 9.801, 16.33], [8.231, 9.89, 6.144], [1.353, 4.206, 13.962], [6.698, 7.468, 11.691], [6.453, 1.018, 12.23], [0.134, 7.047, 13.03], [0.596, 0.721, 8.397], [7.129, 2.15, 16.287], [9.743, 9.691, 12.553], [3.448, 6.298, 5.536], [4.139, 8.991, 5.246], [7.618, 6.729, 12.821], [2.999, 0.53, 11.43], [5.541, 2.402, 16.606], [2.056, 1.378, 8.715], [9.496, 1.552, 12.274], [9.121, 8.651, 9.672], [9.466, 7.033, 19.962], [6.648, 6.867, 10.157], [3.905, 1.757, 11.874], [10.126, 4.905, 10.226], [1.499, 0.542, 12.025], [1.498, 8.148, 5.116], [10.365, 4.466, 8.704], [9.399, 3.187, 12.546], [6.758, 9.815, 5.486], [2.825, 8.132, 7.327], [6.482, 2.98, 9.502], [8.307, 6.558, 7.997], [2.994, 7.885, 5.72], [4.001, 8.062, 9.751], [2.819, 0.505, 9.812], [5.441, 2.299, 12.209], [8.932, 0.849, 6.536], [5.704, 5.647, 15.477], [9.318, 9.075, 5.218], [3.603, 5.219, 6.797], [0.397, 2.699, 6.789], [4.455, 2.186, 7.184], [5.073, 0.924, 6.347], [5.816, 3.308, 10.979], [0.672, 6.073, 10.599], [5.297, 2.321, 8.583], [10.45, 8.149, 7.326], [1.056, 3.74, 7.897], [5.099, 7.435, 12.121], [9.045, 8.014, 8.155], [8.076, 9.159, 7.578], [2.098, 5.628, 23.824], [4.143, 10.167, 17.93], [9.094, 5.628, 23.82], [7.376, 0.469, 19.592], [10.034, 9.112, 15.38], [3.567, 5.896, 19.614], [1.506, 5.206, 17.931], [0.877, 10.498, 16.144], [9.087, 2.818, 23.88], [2.093, 0.377, 23.83], [0.345, 1.669, 23.458], [0.349, 0.416, 21.874], [0.448, 1.057, 19.772], [9.1, 9.507, 22.36], [9.099, 0.379, 23.832], [0.344, 3.142, 22.072], [3.846, 6.917, 23.456], [7.41, 1.034, 15.202], [8.962, 6.53, 15.328], [5.596, 8.067, 23.883], [7.586, 6.077, 19.675], [5.591, 0.377, 23.816], [4.07, 0.593, 19.738], [7.354, 0.41, 21.874], [2.097, 4.255, 22.352], [9.137, 4.483, 20.319], [2.023, 4.457, 20.307], [9.445, 5.106, 17.947], [2.338, 3.308, 18.017], [5.554, 9.592, 20.238], [9.091, 4.253, 22.354], [7.332, 5.664, 21.874], [0.369, 5.472, 19.669], [0.306, 8.53, 19.43], [2.442, 9.345, 16.074], [5.589, 4.257, 22.356], [2.098, 2.82, 23.881], [10.464, 7.728, 17.587], [2.096, 8.07, 23.882], [8.968, 1.749, 20.001], [0.298, 2.804, 18.572], [5.707, 1.613, 19.665], [7.35, 8.388, 22.071], [7.865, 1.727, 17.737], [5.591, 5.625, 23.834], [9.294, 9.724, 20.241], [3.834, 0.408, 21.869], [1.215, 5.151, 15.265], [5.597, 9.499, 22.353], [5.588, 2.818, 23.881], [7.24, 9.684, 18.094], [3.847, 8.384, 22.063], [1.844, 9.795, 20.216], [3.841, 1.668, 23.45], [3.849, 2.426, 15.223], [3.843, 3.132, 22.055], [7.013, 4.308, 18.924], [7.345, 6.917, 23.458], [0.349, 8.388, 22.061], [0.35, 5.665, 21.869], [7.338, 3.138, 22.061], [9.098, 8.12, 13.709], [0.349, 6.921, 23.452], [2.098, 9.506, 22.354], [3.85, 5.661, 21.872], [0.016, 6.014, 16.542], [4.144, 6.589, 17.793], [1.749, 7.068, 19.801], [7.342, 1.671, 23.452], [9.101, 8.068, 23.884], [2.235, 1.687, 16.621], [7.278, 7.058, 17.965], [2.433, 1.778, 19.508], [5.54, 4.488, 17.298], [5.546, 8.262, 18.4], [7.659, 3.691, 16.109], [2.465, 7.494, 11.825], [3.913, 6.672, 15.586], [6.274, 10.311, 13.976], [8.282, 10.491, 10.763], [5.248, 2.862, 13.734], [2.396, 3.015, 14.069], [4.403, 0.358, 15.155], [8.768, 3.29, 18.633], [10.346, 3.609, 13.8], [4.074, 4.107, 18.938], [0.505, 0.846, 14.402], [5.555, 6.58, 19.958], [7.457, 5.107, 14.411], [7.475, 8.771, 14.75], [8.344, 8.506, 16.681], [7.147, 9.028, 11.848], [3.537, 3.978, 16.447]]}, "structure_after_r2SCAN": {"cell_angstrom": [10.5, 10.5, 29.0], "elements": "Si Si O O O Si O Si Si O O Si O O Si O O O O O O Si O O Si Si Si Si O O O Si O O O O Si O Si O O O O O Si O O O Si O O Si O Si O O Si O O O Si O Si O O O O O Si O Si O O O O Hf O Hf O Hf O O Hf O Hf Hf O O Hf O O O Hf O Hf O Hf O O O Hf O Hf O Hf Hf O Hf O O O O O O O O O O O O Hf O O O O Hf Hf O O Hf O O O Hf Hf Hf O Hf O O Hf O O O O Lu Lu O O Sn Lu Lu O O O Sn O O O O Lu O Lu O O", "tags": "011011000100011110110110101111011001110111111100100100111010000011000100212111112222122221121212211111221112212111212121221212121222212221112211111111111111111111111", "positions_angstrom": [[5.265, 9.789, 6.172], [7.519, 5.786, 9.196], [2.109, 5.164, 12.39], [4.364, 3.748, 6.577], [8.625, 5.386, 10.305], [1.326, 6.514, 11.897], [2.082, 4.79, 7.228], [4.171, 7.804, 8.186], [0.012, 1.104, 6.899], [4.03, 9.681, 11.799], [4.382, 6.175, 7.905], [0.307, 8.926, 5.908], [2.952, 1.602, 7.382], [4.525, 7.708, 15.544], [0.234, 0.458, 12.801], [0.279, 9.77, 17.828], [7.739, 1.862, 9.527], [5.263, 8.869, 7.55], [10.432, 3.909, 11.292], [8.214, 3.515, 12.885], [6.665, 4.502, 8.698], [3.905, 8.129, 11.343], [1.791, 2.92, 9.129], [0.81, 10.486, 6.011], [3.818, 9.149, 15.864], [8.231, 9.89, 6.144], [1.744, 4.226, 13.635], [6.717, 7.288, 11.616], [6.546, 0.745, 11.89], [0.146, 6.91, 12.895], [0.596, 0.721, 8.397], [7.13, 1.676, 15.913], [9.776, 9.705, 12.397], [3.448, 6.298, 5.536], [4.139, 8.991, 5.246], [7.603, 6.431, 12.655], [3.107, 0.457, 11.352], [5.538, 1.871, 16.33], [2.056, 1.378, 8.715], [9.866, 1.641, 12.102], [9.119, 8.615, 9.672], [9.492, 6.391, 19.539], [6.598, 6.823, 10.072], [4.025, 1.714, 11.645], [10.171, 5.019, 10.174], [1.718, 0.375, 12.16], [1.498, 8.148, 5.116], [10.365, 4.466, 8.704], [9.705, 3.218, 12.537], [6.758, 9.815, 5.486], [2.825, 8.132, 7.327], [6.552, 2.956, 9.418], [8.307, 6.558, 7.997], [2.994, 7.885, 5.72], [4.017, 8.037, 9.754], [2.775, 0.416, 9.777], [5.592, 2.07, 12.021], [8.932, 0.849, 6.536], [5.534, 5.152, 15.174], [9.318, 9.075, 5.218], [3.603, 5.219, 6.797], [0.397, 2.699, 6.789], [4.455, 2.186, 7.184], [5.073, 0.924, 6.347], [6.01, 3.229, 10.964], [0.722, 6.224, 10.427], [5.297, 2.321, 8.583], [10.45, 8.149, 7.326], [1.056, 3.74, 7.897], [5.148, 7.419, 12.116], [9.045, 8.014, 8.155], [8.076, 9.159, 7.578], [2.128, 4.931, 23.433], [4.12, 9.395, 17.477], [9.123, 4.931, 23.429], [7.373, -0.157, 19.227], [9.959, 8.828, 15.096], [3.595, 5.292, 19.391], [1.496, 4.54, 17.468], [0.779, 10.128, 15.879], [9.116, 2.122, 23.489], [2.122, -0.319, 23.439], [0.374, 0.973, 23.067], [0.378, -0.281, 21.483], [0.466, 0.432, 19.462], [9.13, 8.81, 21.969], [9.128, -0.318, 23.44], [0.374, 2.445, 21.68], [3.875, 6.221, 23.065], [7.42, 0.659, 14.751], [9.002, 6.09, 15.08], [5.625, 7.371, 23.492], [7.628, 5.452, 19.333], [5.621, -0.32, 23.425], [4.039, -0.153, 19.333], [7.383, -0.286, 21.483], [2.126, 3.558, 21.962], [9.198, 3.832, 19.933], [2.054, 3.79, 19.881], [9.489, 4.483, 17.53], [2.407, 2.729, 17.786], [5.545, 8.893, 19.84], [9.121, 3.556, 21.963], [7.361, 4.967, 21.483], [0.388, 4.828, 19.268], [0.355, 7.9, 19.077], [2.251, 8.925, 15.584], [5.618, 3.561, 21.966], [2.128, 2.123, 23.49], [10.552, 7.07, 17.197], [2.125, 7.373, 23.491], [8.98, 1.103, 19.606], [0.352, 2.178, 18.24], [5.665, 0.896, 19.241], [7.38, 7.691, 21.68], [7.908, 1.16, 17.309], [5.62, 4.929, 23.444], [9.33, 9.061, 19.855], [3.863, -0.288, 21.478], [1.9, 5.361, 14.908], [5.626, 8.802, 21.962], [5.618, 2.121, 23.49], [7.228, 9.051, 17.742], [3.876, 7.688, 21.672], [1.905, 9.122, 19.828], [3.87, 0.972, 23.059], [3.92, 1.961, 14.968], [3.872, 2.435, 21.664], [7.074, 3.654, 18.673], [7.374, 6.22, 23.067], [0.378, 7.691, 21.67], [0.38, 4.968, 21.478], [7.368, 2.441, 21.67], [9.045, 8.023, 13.356], [0.378, 6.225, 23.061], [2.127, 8.809, 21.964], [3.88, 4.964, 21.481], [0.069, 5.442, 16.14], [4.007, 6.098, 17.536], [1.762, 6.392, 19.444], [7.371, 0.975, 23.061], [9.13, 7.371, 23.492], [2.389, 1.26, 16.312], [7.233, 6.347, 17.559], [2.468, 1.119, 19.174], [5.69, 3.935, 17.059], [5.564, 7.634, 18.038], [7.573, 3.258, 15.835], [2.478, 7.633, 11.846], [3.757, 5.792, 15.607], [6.248, 9.894, 13.619], [8.322, 10.481, 10.598], [5.419, 2.41, 13.606], [2.658, 2.952, 13.771], [4.411, -0.196, 14.862], [8.831, 2.665, 18.256], [10.67, 3.79, 13.812], [4.166, 3.563, 18.632], [0.39, 0.798, 14.351], [5.587, 5.972, 19.58], [7.42, 4.866, 14.213], [7.429, 8.361, 14.586], [8.422, 7.901, 16.396], [7.395, 8.766, 11.878], [3.634, 3.625, 16.156]]}, "run_times": ["melt and quench of 2 cells with the learned potential PET-MAD, 64 runs (165 atoms): 3,863 to 7,156 s each on 4 vCPUs (AMD EPYC).", "r²SCAN relaxation, 128 runs (165 atoms): 141 to 1,082 s each on 16 vCPUs (AMD EPYC, Intel Xeon).", "HSE06 single point, 4 runs (165 atoms): 471 to 678 s each on 16 vCPUs (AMD EPYC)."]}